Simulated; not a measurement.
{"formula": "ScZr6Zn2", "space_group": "C2/m", "property": "orbital make-up of the electronic states", "method": {"name": "r²SCAN, with Löwdin's projections of the states", "program": "our DFT code", "known_error": "In our tests on 61 crystals, our DFT code and VASP agreed within 0.05 eV on a centre and 1 point on a share nine times in ten, but another choice of orbitals often changes a share by 10 to 60% of itself, and typically moves a centre by 0.1 eV, or by 0.3 for an early metal's d and 0.7 for a metal's p."}, "notes": ["Our DFT code projects the states on free atoms' orbitals, made orthogonal by Löwdin's method, and our own script averages over energy, so counts and shares are approximate.", "A shell's centre is the mean energy of the middle 80% of its filled states, over all its element's atoms, and its marks are the means around their 10% and 90% points. Its count includes its share of the bonds, so a formally empty shell has one too.", "In our tests against measurement (in arXiv:1505.05245 and arXiv:2007.11150), r²SCAN put the d states of Zn and Cd 1.6 to 3.2 eV too high.", "Energies are from the Fermi level, and states are counted down to −17 eV. A shell may have gaps between its marks, so its centre is a mean and needn't be a level. Weight in a distant band can pull a mark far out, and the centre too.", "Densities of states are of both spins, and are converged to about 5%, except beside narrow peaks and in dips. Those at the Fermi level are averaged over about 0.1 eV, so beside a steep edge they take in its tail.", "The rest of the states lies in shells that aren't named, such as most elements' outer s, or in no orbital, as between the atoms. Most metals' empty p shells aren't projected on, so their neighbours' counts and shares take in part of that weight.", "The d shell of Sc is wide enough to take in part of the neighbours' states, so its weight in the filled states and at the Fermi level can be too high."], "values": {"filled_shells": {"Sc 3d": {"electrons_per_atom": 2.0, "centre_eV": -1.28, "lower_mark_eV": -3.8, "upper_mark_eV": -0.2}, "Zr 4d": {"electrons_per_atom": 3.2, "centre_eV": -1.49, "lower_mark_eV": -3.2, "upper_mark_eV": -0.3}, "Zn 3d": {"electrons_per_atom": 9.9, "centre_eV": -7.34, "lower_mark_eV": -7.4, "upper_mark_eV": -7.2}}, "states_at_the_fermi_level_per_eV_per_atom": 0.88, "mean_states_per_eV_per_atom_in_ranges_from_the_fermi_level": {"−1.5 to 0 eV": 1.0, "−0.3 to 0 eV": 0.92, "0 to 0.3 eV": 1.13, "0 to 1.5 eV": 1.23}, "shares_at_the_fermi_level_percent": {"Zr 4d": 72, "Sc 3d": 11, "the rest": 17}, "states_at_the_fermi_level_per_eV_per_atom_of_its_element": {"Sc 3d": 0.87, "Zr 4d": 0.95, "Zn 3d": 0.013}}, "structure": {"cell": {"a": 11.642, "b": 3.273, "c": 10.587, "beta": 107.1}, "sites": [["Sc", "2a", 0, 0, 0], ["Zr", "4i", 0.0154, 0, 0.3478], ["Zr", "4i", 0.3114, 0, 0.124], ["Zr", "4i", 0.3092, 0, 0.4095], ["Zn", "4i", 0.3638, 0, 0.7981]], "relaxed_in": "r²SCAN", "starting_structure": "a calculated one from the Alexandria database"}, "ground_state": {"method": "r²SCAN", "program": "our DFT code", "energy_above_hull_meV_per_atom": 65, "magnetic_order": "none"}, "notes_on_the_results": {"notes": ["Within 1.5 eV of the Fermi level the density of states, per eV and atom and averaged over about 0.1 eV, is highest (1.94) at +1.25 eV. Within 1.5 eV of the Fermi level it is lowest (0.81) at −0.05 eV."]}, "run_times": {"this_property": ["Our DFT code, r²SCAN single point with density of states (9 atoms, 484 k-points, 3,087-point k-mesh for the density of states): 72 s on 16 vCPUs (AMD EPYC)."]}}